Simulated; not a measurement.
{"formula": "Pt8Au", "space_group": "Immm", "property": "Bader charges", "method": {"name": "r²SCAN, with Bader's analysis of the density", "program": "our DFT code", "known_error": "In our tests on over 100 crystals, our DFT code's and VASP's mean charges of an element differed by 0.01 e in the median, and by about 0.3 e at most, in perchlorates, where our DFT code's match a calculation with all the electrons."}, "notes": ["A Bader charge is not an oxidation state: in a salt it's usually smaller, and in an alloy it also counts how the atoms share the space.", "Our own script averages the atoms' charges, and gives any maximum of the density on a bond between two like atoms of a non-metal or metalloid to those atoms.", "Electrons between the atoms, as in an electride, count as an atom's unless the density has a maximum there.", "The values leave out spin–orbit coupling."], "structure": {"cell": {"a": 2.783, "b": 8.451, "c": 11.87}, "sites": [["Pt", "4g", 0, 0.3335, 0], ["Pt", "4i", 0, 0, 0.3336], ["Pt", "8l", 0, 0.3326, 0.3319], ["Au", "2a", 0, 0, 0]], "relaxed_in": "r²SCAN", "starting_structure": "a calculated one from the Alexandria database"}, "values": {"mean_charges_e": {"Pt": -0.01, "Au": 0.05}, "mean_basin_volumes_Å3": {"Pt": 15.5, "Au": 15.4}}, "ground_state": {"method": "r²SCAN", "program": "our DFT code", "energy_above_hull_meV_per_atom": 30, "magnetic_order": "none"}, "run_times": {"this_property": ["Our DFT code, r²SCAN single point with Bader charges (9 atoms, 648 k-points): 38 s on 4 vCPUs (AMD EPYC)."]}}